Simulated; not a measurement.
{"material": "amorphous SiO₂/largely crystalline HfO₂ with an oxide layer of 50% Dy and 50% Mg", "family": "dipole layers between amorphous silica and largely crystalline hafnia", "design": {"dopant": "Mg", "codopant": "Dy", "share": 50}, "added_cations_1e14_per_cm2": {"Dy": 3.63, "Mg": 3.63}, "method": "Learned potentials made this structure. NEP89 quenched the two films, and PET-MAD relaxed them, and then, with every mass set to 25 u, melted the middle of the stack at 5000 K, held it at 3200 K for 4.5 ps, cooled it to 1400 K in 9 ps and then to 100 K, and relaxed it. r²SCAN in our DFT code at 500 eV (PAW, Γ point, dipole correction) then relaxed it for up to 12 steps, towards 0.12 eV/Å. Atoms tagged 0 stayed where the potentials put them, and those tagged 2 moved as one body. The undoped stacks' and crystalline oxides' values were calculated beforehand in our DFT code, with the same PAW files. A threshold shift is the vacuum step of a blank, which is the same stack with a layer of HfO₂, less this stack's. The learned potential is poor for open 4f shells, so it melted Y in place of Dy, and only the DFT relaxation tells the two apart. There Dy is trivalent, with its 4f electrons held in the core, so their levels are left out of the gap.", "check_against_measurements": "This method missed its check: for six elements, differences between mean shifts were 0.32 V off, where 0.25 was allowed and predicting no change gives 0.44. That supports a large change's direction, and not its size. The other quantities are unchecked. Measured with Dy alone, in other stacks: about −0.25 V from a 1 nm cap, of which an unknown share reached the interface (Van Elshocht et al., Journal of Vacuum Science and Technology B 27, 209, 2009).", "limits": "There is no silicon channel, gate metal or fixed charge, and the layer was put at the interface by hand. The potentials have no explicit long-range electrostatics. PET-MAD's energies favour large dipoles more than r²SCAN's do, so it probably exaggerates differences between layers. The slab's free faces can set its gap. The melt's height is fixed by an assumed volume for each oxide, which the added thickness mostly repeats.", "note": "This is one small glass. Its step scatters from glass to glass by 0.6 to 1.2 V, depending on the layer, so only the mean of many is a prediction. A state's shares are as our DFT code divides it among the atoms, and another division would give other shares.", "caution": "Some of these results are doubtful; see the notes after them.", "zero_of_the_shifts": "The blank only adds HfO₂ to HfO₂, which should shift nothing, yet its vacuum step lies 0.26 ± 0.05 V from that of the stack with no layer, for an unknown cause. So the zero of these shifts is unsure by about that much, and those from the blank were mostly more negative than the measured ones.", "threshold_shift_of_all_cells_V": {"mean": -0.388, "standard_error": 0.078, "cells": 128, "mean_from_the_stack_with_no_layer": -0.124}, "r2SCAN": {"vacuum_step_hafnia_less_silica_eV": 0.508, "slab_gap_eV": 3.154, "highest_filled_state_shares": {"O": 0.95, "Si": 0.02, "Hf": 0.0, "Dy": 0.01, "Mg": 0.02}, "lowest_empty_state_shares": {"O": 0.6, "Si": 0.37, "Hf": 0.0, "Dy": 0.01, "Mg": 0.02}, "threshold_shift_V": -2.33, "largest_force_left_eV_per_angstrom": 0.109, "dopants": {"Dy": {"effective_coordination_number": 4.36, "oxygen_bond_angstrom": 2.21, "share_of_its_oxygens_on_Si": 0.59, "share_of_its_oxygens_on_Hf": 0.47}, "Mg": {"effective_coordination_number": 4.22, "oxygen_bond_angstrom": 2.01, "share_of_its_oxygens_on_Si": 0.44, "share_of_its_oxygens_on_Hf": 0.56}}, "Si_O_Si_bridges": 41, "oxygens_on_one_Si": 13, "O_O_bonds": 0}, "structure_from_the_learned_potentials": {"cell_angstrom": [10.5, 10.5, 29.0], "elements": "O O Si O O O O O O Si Si Si Si O O Si O Si O O O Si Si O O Si O O Si O O O O Si O Si Si O O Si O O O O O O O O Si O O O Si O O O O Si Si Si Si O Si Si O O O O O Si O O Hf O O Hf O Hf Hf O O O Hf Hf O O Hf O Hf O Hf O O O Hf O Hf O O O O O Hf O O O O O O O O O O O O O O O O Hf O O Hf Hf O O O Hf O O Hf Hf O O O Hf O O Hf Hf O Hf Hf Hf O Dy O O Dy Mg O O Mg Mg O Mg O Dy O Dy O O", "tags": "110010010100100011101110111010101001111001101001011001010110000100111010212121212121211122222212111112212222111211112111111211222211222212212122111111111111111111", "positions_angstrom": [[1.771, 3.288, 12.385], [4.382, 8.62, 10.051], [0.344, 5.976, 6.348], [9.718, 9.804, 5.537], [4.261, 3.715, 11.118], [4.152, 6.838, 8.035], [7.251, 0.693, 5.421], [9.791, 3.648, 12.924], [0.529, 8.757, 7.656], [7.474, 9.438, 11.112], [0.458, 9.596, 9.028], [3.5, 6.407, 6.608], [7.662, 6.36, 10.691], [6.832, 5.11, 6.898], [0.654, 3.058, 8.08], [5.507, 4.121, 6.767], [7.044, 10.361, 9.844], [9.36, 0.061, 13.15], [7.919, 5.668, 9.268], [6.113, 8.684, 8.041], [2.469, 2.067, 9.698], [5.233, 4.929, 11.829], [9.501, 5.268, 13.124], [4.323, 5.068, 6.151], [3.501, 8.524, 15.108], [2.818, 9.492, 13.971], [5.942, 3.816, 15.234], [5.189, 3.599, 8.275], [0.959, 2.11, 9.331], [5.562, 2.706, 5.895], [8.619, 5.758, 11.82], [8.28, 10.356, 7.624], [4.735, 0.599, 10.938], [6.818, 10.139, 8.308], [4.544, 0.043, 5.505], [3.264, 3.786, 12.494], [5.629, 3.004, 13.876], [7.995, 7.963, 10.616], [0.405, 8.912, 10.403], [5.759, 1.071, 6.058], [3.595, 9.379, 7.655], [6.166, 9.135, 11.982], [6.235, 3.972, 12.682], [9.48, 6.137, 7.278], [3.848, 5.363, 12.677], [8.721, 3.647, 7.629], [3.735, 7.748, 5.646], [8.479, 7.938, 17.757], [0.486, 8.895, 6.021], [0.02, 2.478, 10.604], [0.328, 6.202, 13.125], [1.92, 6.02, 6.826], [4.563, 8.34, 8.459], [7.088, 1.645, 16.183], [1.916, 9.595, 5.577], [6.072, 6.045, 11.058], [0.292, 7.362, 5.452], [4.687, 9.593, 11.392], [7.044, 0.662, 14.918], [8.717, 0.44, 6.153], [3.476, 9.358, 6.027], [0.119, 4.393, 5.87], [10.071, 3.192, 6.864], [0.284, 2.593, 12.203], [9.642, 1.796, 6.151], [0.574, 0.648, 8.652], [3.685, 9.372, 12.588], [9.488, 9.005, 13.573], [0.111, 1.101, 12.831], [8.234, 5.179, 7.766], [8.579, 10.422, 11.724], [5.866, 0.78, 7.654], [6.708, 5.846, 22.052], [1.419, 0.554, 17.802], [4.959, 6.96, 21.761], [6.716, 6.796, 18.076], [6.707, 4.473, 23.524], [5.006, 4.07, 19.529], [1.461, 3.183, 23.152], [4.951, 5.372, 17.956], [3.21, 4.474, 23.523], [6.717, 0.266, 19.933], [8.46, 8.433, 23.148], [4.264, 4.106, 16.391], [1.462, 9.688, 21.565], [2.913, 2.73, 16.546], [8.448, 4.212, 19.457], [8.352, 2.778, 18.0], [3.208, 5.846, 22.05], [3.209, 9.723, 23.524], [10.209, 0.6, 22.048], [10.209, 4.476, 23.525], [3.209, 2.033, 23.579], [6.709, 7.283, 23.577], [1.54, 9.563, 19.341], [1.461, 4.437, 21.568], [10.32, 6.861, 18.098], [10.103, 5.586, 19.889], [1.436, 5.491, 18.025], [3.242, 5.822, 16.127], [3.191, 8.298, 19.657], [8.457, 4.438, 21.569], [8.46, 3.182, 23.152], [10.294, 8.336, 19.521], [10.209, 2.034, 23.576], [3.208, 7.282, 23.575], [4.959, 1.711, 21.762], [10.209, 7.286, 23.576], [6.736, 9.614, 15.171], [1.6, 8.037, 17.748], [8.656, 5.401, 14.489], [8.458, 9.687, 21.564], [8.465, 0.209, 17.976], [10.243, 0.316, 19.902], [5.03, 0.237, 17.911], [3.21, 0.303, 19.89], [8.459, 6.962, 21.76], [10.334, 7.007, 16.061], [6.762, 5.537, 19.846], [6.673, 1.497, 18.262], [6.71, 8.268, 19.542], [6.711, 2.976, 19.813], [10.07, 1.488, 18.112], [6.709, 0.597, 22.052], [10.402, 3.049, 19.364], [5.169, 2.866, 17.836], [10.208, 9.726, 23.518], [1.46, 8.433, 23.148], [4.959, 9.684, 21.567], [1.461, 1.714, 21.761], [8.48, 9.348, 19.441], [1.515, 4.228, 19.538], [4.96, 4.435, 21.566], [6.71, 2.033, 23.578], [6.71, 9.724, 23.523], [4.96, 8.43, 23.15], [3.146, 3.099, 19.433], [8.459, 1.714, 21.76], [3.209, 0.597, 22.052], [3.192, 6.792, 18.219], [1.459, 6.963, 21.76], [4.929, 9.424, 19.425], [10.208, 5.848, 22.052], [4.96, 3.182, 23.15], [3.982, 3.026, 13.73], [8.426, 7.743, 15.344], [2.438, 0.426, 14.5], [4.886, 7.968, 17.815], [8.464, 3.594, 15.974], [1.603, 1.502, 15.813], [8.534, 0.865, 14.267], [6.093, 1.472, 13.826], [0.259, 8.05, 12.283], [5.25, 8.495, 15.901], [1.557, 8.549, 13.558], [3.395, 1.53, 18.187], [6.575, 6.996, 16.07], [1.728, 6.975, 15.04], [3.247, 5.616, 19.93], [4.51, 2.092, 9.525], [10.307, 2.336, 16.254], [8.423, 5.329, 17.716]]}, "structure_after_r2SCAN": {"cell_angstrom": [10.5, 10.5, 29.0], "elements": "O O Si O O O O O O Si Si Si Si O O Si O Si O O O Si Si O O Si O O Si O O O O Si O Si Si O O Si O O O O O O O O Si O O O Si O O O O Si Si Si Si O Si Si O O O O O Si O O Hf O O Hf O Hf Hf O O O Hf Hf O O Hf O Hf O Hf O O O Hf O Hf O O O O O Hf O O O O O O O O O O O O O O O O Hf O O Hf Hf O O O Hf O O Hf Hf O O O Hf O O Hf Hf O Hf Hf Hf O Dy O O Dy Mg O O Mg Mg O Mg O Dy O Dy O O", "tags": "110010010100100011101110111010101001111001101001011001010110000100111010212121212121211122222212111112212222111211112111111211222211222212212122111111111111111111", "positions_angstrom": [[1.837, 3.225, 12.388], [4.368, 8.585, 10.043], [0.344, 5.976, 6.348], [9.718, 9.804, 5.537], [4.242, 3.77, 11.039], [4.152, 6.838, 8.035], [7.251, 0.693, 5.421], [9.88, 3.531, 12.997], [0.529, 8.757, 7.656], [7.525, 9.345, 11.147], [0.458, 9.596, 9.028], [3.5, 6.407, 6.608], [7.717, 6.257, 10.755], [6.832, 5.11, 6.898], [0.654, 3.058, 8.08], [5.507, 4.121, 6.767], [7.187, 10.239, 9.831], [9.526, -0.04, 13.142], [7.911, 5.646, 9.272], [6.113, 8.684, 8.041], [2.464, 2.022, 9.696], [5.33, 4.775, 11.893], [9.629, 5.178, 13.114], [4.323, 5.068, 6.151], [3.842, 8.503, 15.031], [2.995, 9.429, 13.983], [5.94, 3.674, 15.041], [5.189, 3.599, 8.275], [0.953, 2.108, 9.333], [5.562, 2.706, 5.895], [8.688, 5.561, 11.809], [8.28, 10.356, 7.624], [4.915, 0.551, 10.8], [6.818, 10.139, 8.308], [4.544, 0.043, 5.505], [3.362, 3.604, 12.487], [5.73, 2.725, 13.762], [8.059, 7.853, 10.718], [0.458, 8.897, 10.397], [5.759, 1.071, 6.058], [3.595, 9.379, 7.655], [6.173, 9.05, 11.955], [6.333, 3.656, 12.517], [9.48, 6.137, 7.278], [4.029, 5.1, 12.912], [8.721, 3.647, 7.629], [3.735, 7.748, 5.646], [8.838, 7.916, 17.791], [0.486, 8.895, 6.021], [0.036, 2.514, 10.6], [0.453, 6.088, 13.023], [1.92, 6.02, 6.826], [4.563, 8.34, 8.459], [7.427, 1.674, 16.201], [1.916, 9.595, 5.577], [6.14, 5.946, 11.175], [0.292, 7.362, 5.452], [4.742, 9.579, 11.345], [7.361, 0.596, 15.01], [8.717, 0.44, 6.153], [3.476, 9.358, 6.027], [0.119, 4.393, 5.87], [10.071, 3.192, 6.864], [0.36, 2.521, 12.201], [9.642, 1.796, 6.151], [0.574, 0.648, 8.652], [3.686, 9.502, 12.504], [9.716, 8.912, 13.548], [0.249, 0.982, 12.695], [8.234, 5.179, 7.766], [8.573, 10.339, 11.826], [5.866, 0.78, 7.654], [7.095, 5.816, 22.096], [1.794, 0.554, 17.849], [5.346, 6.93, 21.805], [7.074, 6.773, 18.137], [7.093, 4.443, 23.568], [5.399, 4.061, 19.58], [1.847, 3.152, 23.196], [5.33, 5.386, 18.035], [3.596, 4.444, 23.567], [7.106, 0.242, 19.966], [8.846, 8.403, 23.192], [4.619, 4.098, 16.467], [1.848, 9.658, 21.61], [3.273, 2.726, 16.536], [8.833, 4.192, 19.505], [8.741, 2.75, 18.051], [3.594, 5.816, 22.094], [3.595, 9.693, 23.568], [10.596, 0.57, 22.092], [10.596, 4.446, 23.569], [3.596, 2.002, 23.623], [7.096, 7.252, 23.621], [1.908, 9.545, 19.386], [1.847, 4.407, 21.613], [10.675, 6.825, 18.151], [10.482, 5.57, 19.922], [1.808, 5.468, 18.052], [3.655, 5.862, 16.215], [3.547, 8.288, 19.694], [8.844, 4.408, 21.614], [8.846, 3.152, 23.196], [10.666, 8.321, 19.547], [10.596, 2.004, 23.62], [3.595, 7.252, 23.619], [5.346, 1.681, 21.806], [10.596, 7.255, 23.62], [7.092, 9.549, 15.312], [1.959, 8.01, 17.737], [8.851, 5.362, 14.511], [8.844, 9.657, 21.608], [8.834, 0.195, 18.011], [10.62, 0.297, 19.937], [5.399, 0.262, 17.973], [3.58, 0.288, 19.925], [8.845, 6.932, 21.805], [10.653, 6.873, 16.104], [7.15, 5.513, 19.889], [7.05, 1.488, 18.312], [7.07, 8.246, 19.588], [7.092, 2.949, 19.859], [10.438, 1.47, 18.19], [7.095, 0.567, 22.096], [10.793, 3.039, 19.413], [5.587, 2.897, 17.85], [10.595, 9.696, 23.562], [1.847, 8.403, 23.192], [5.345, 9.654, 21.611], [1.847, 1.684, 21.806], [8.838, 9.325, 19.479], [1.907, 4.22, 19.583], [5.347, 4.405, 21.611], [7.096, 2.002, 23.622], [7.096, 9.694, 23.567], [5.346, 8.4, 23.195], [3.533, 3.097, 19.419], [8.845, 1.683, 21.805], [3.595, 0.567, 22.097], [3.567, 6.785, 18.271], [1.845, 6.932, 21.804], [5.296, 9.421, 19.468], [10.595, 5.818, 22.097], [5.347, 3.151, 23.194], [4.129, 2.543, 13.418], [8.756, 7.634, 15.395], [2.512, 0.307, 14.568], [5.247, 7.98, 17.852], [8.879, 3.528, 16.021], [1.932, 1.479, 15.9], [8.838, 0.789, 14.328], [6.337, 1.25, 13.883], [0.484, 7.951, 12.328], [5.566, 8.386, 15.902], [1.804, 8.376, 13.616], [3.758, 1.506, 18.219], [6.902, 6.901, 16.119], [2.071, 6.907, 15.172], [3.611, 5.598, 19.975], [4.496, 2.121, 9.54], [10.673, 2.336, 16.314], [8.801, 5.3, 17.759]]}, "notes_on_the_results": {"known_limit": "Where our DFT code holds a lanthanide's 4f shell in the core, it uses pslibrary's PAW files with an added f projector. That projector was set by agreement with VASP, so a repeat in VASP isn't wholly independent. "}, "run_times": ["melt and quench of 2 cells with the learned potential PET-MAD, 64 runs (162 atoms): 2,444 to 7,464 s each on 4 vCPUs (AMD EPYC, Intel Xeon).", "r²SCAN relaxation in our DFT code, 128 runs (162 atoms): 111 to 1,557 s each on 16 vCPUs (AMD EPYC, Intel Xeon).", "HSE06 single point in our DFT code, 4 runs (162 atoms): 434 to 1,188 s each on 16 vCPUs (AMD EPYC, Intel Xeon)."]}